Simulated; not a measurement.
{"reaction": "[Sb(OH)₃] + C₅H₈O₂ ⇌ [Sb(C₅H₇O₂)(OH)₂] + H₂O", "what": "Exchange of hydroxide, oxide or water for C₅H₈O₂, to give Sb(III) with 1 × acetylacetonate, at a net charge of 0", "ligand": {"name": "acetylacetonate", "as_a_neutral_molecule": "C₅H₈O₂", "SMILES_without_its_movable_protons,_and_with_its_donors_numbered": "CC(=[O:1])[CH-:3]C(C)=[O:2]"}, "about": "An equilibrium in water at 25 °C and infinite dilution, of the sort that decides what wet etches, cleans and polishes dissolve and keep in solution. A complex here has one central atom, and is given in its lowest form found, with whatever number of bound waters that has. Ions and ligands are crossed to fill series, so many of these species would really precipitate, polymerise or react further, or form too slowly to be seen, and none of that is considered.", "series": ["Exchange of hydroxide, oxide or water for C₅H₈O₂, to give M(III) with 1 × acetylacetonate, at a net charge of 0", "Exchange of hydroxide, oxide or water for L, with a charge of 0, to give Sb(III) with 1 × L, at a net charge of 0", "Exchange of hydroxide, oxide or water for C₅H₈O₂, to give Sb(III) with n × acetylacetonate, at a net charge of 0", "Exchange of hydroxide, oxide or water for C₅H₈O₂, to give Sb(III) with 1 × acetylacetonate, at a net charge of q"], "method": {"solvent": "There are two models of the water, both inside a continuum. The fuller one gives each solute 12 explicit outer waters, beyond any that are bound to its centre. The other has no outer waters. The continuum has no hydrogen bonds, and hydrates small or highly charged ions too weakly, so without outer waters a reaction that neutralises charge is often too favourable by many powers of ten.", "structures": "The learned potential OrbMol-v2, with a cheap continuum and corrections from DFT, searched the number of bound waters, the donors, the protons' places, the shape and the conformation. The lowest forms were then relaxed in B3LYP-D4 by PySCF, in C-PCM water with SMD's radii, with def2-SVP on H to F, def2-TZVP on heavier atoms (less the main groups' f functions), and diffuse functions on N, chalcogens and halogens. They were ranked by their free energy in ωB97M-V, the main method, less 8 kJ/mol for each bound water, which is our estimate of its gain from outer waters. The lowest was given outer waters, as were any close second and any likely form with one or two more bound waters, which may last only among outer ones. The lowest of those was then taken, by that method and the potential's vibrations, or by DFT's own where those were in doubt. It's used in every method. The model with no outer waters uses the form from which that cluster was begun, which needn't be its own lowest. Except under its clusters, a species is described below as it is with no outer waters.", "outer_waters": "The learned potential searched about 250 arrangements of the outer waters on that form, and B3LYP-D4 relaxed the whole of the likeliest cluster in which the solute keeps its protons and ligands. Its vibrations are from one-sided differences of DFT's forces, less the potential's estimate of their anharmonic error. A solute X has the chemical potential of X(H₂O)₁₂, less that of (H₂O)₁₂ at a twelfth of the liquid's concentration. One minimum so stands for the liquid's many arrangements. Bound waters may come off as it relaxes, which leaves more than 12 outer ones, and those further ones are subtracted at water's own chemical potential. The solute's conformation isn't searched again among the waters, so it may keep an inner hydrogen bond that they would really open. A free ligand, or an ion with only water's ligands, usually has the mean of two or three independent searches. Any CCSD(T) value with outer waters is ωB97M-V's, plus what CCSD(T) changes in the reaction without them, in which each proton is for this counted as H₃O⁺ less H₂O. There is none if a species has another form among the waters.", "free_energies": "All methods share the terms for nuclear motion: a rigid rotor with B3LYP-D4's unscaled harmonic vibrations, from differences of its forces, with Grimme's free-rotor entropy for modes under about 100 cm⁻¹. Small imaginary wavenumbers, which waters' nearly free turns often give, count as real. The terms include the spin's multiplicity and the symmetry number, which for a complex and its clusters is that of its donors on the nearest ideal polyhedron, halved if it's chiral and its ligand isn't. A linear complex has the whole molecule's, if that is larger. Other forms, conformers and orbital degeneracy aren't counted. Solutes are at 1 mol/L, and water is the pure liquid.", "open_forms": "Where one of the free ligand's lowest forms was closed by a hydrogen bond from an acidic OH, its open conformers were searched too, and the lowest was also given outer waters, unless it lay far higher.", "energies": "Final energies are single points by PySCF, in the def2-TZVPD basis with density fitting, in SMD's continuum of water at 25 °C, with SMD18's radii for Br and I and at least 2 Å for each metal. Elements past Kr have def2's scalar-relativistic core potentials, and there is no other relativity, no spin–orbit coupling and no counterpoise correction. The second continuum is C-PCM, with 1.2 times the van der Waals radii (1.32 Å for H, and at least 2.4 Å for metals) and no surface tensions. The values in a vacuum are on the same structures. There most ions with two or more negative charges don't bind their last electrons, which only the basis holds in. CCSD(T) is a composite estimate of its basis limit in a vacuum, with ωB97M-V's solvation energy added: Hartree–Fock in quadruple zeta, MP2's correlation extrapolated from triple and quadruple zeta (both by PySCF), and Psi4's DLPNO-CCSD(T) less its local MP2 in triple zeta, with its normal cut-offs, but for a tight one on pairs and looser ones on triples. The bases are jun-cc-pV(n+d)Z for H, B to F and Al to Cl, cc-pwCVnZ for the d block, and aug-cc-pwCVnZ less its highest diffuse shell for the heavier p block, with core potentials from Cu on. The d block's outer cores and the heavier p block's d shells are correlated, and other cores are frozen. On 14 small reactions of ours, the local approximation was 0.014 eV (0.6% of their mean size) from canonical CCSD(T) on average, and at most 0.04 eV (3%), and bound every complex a little too weakly.", "water": "With outer waters, a water molecule's chemical potential is the step from (H₂O)₁₂ to (H₂O)₁₃, by the means of about 16 searches of each. Without them, it's that of one molecule in the continuum, at 55.34 mol/L.", "properties": "Charges, spins and Wiberg's bond orders are of ωB97M-V's orbitals in SMD, in intrinsic atomic orbitals that are built on the free atoms' Hartree–Fock orbitals. The frontier levels are that calculation's too, where the lowest empty one is often a diffuse state, and the dipole is about the centre of mass.", "tests": "Of 464 species that were searched again with twice the starts, 13 came out over 14 kJ/mol lower with outer waters, which is 2.5 powers of ten in a constant, and 13 as much higher. The largest fall was 25 kJ/mol. Of 925 searches of outer waters on ions that had several, 1 ended over 25 kJ/mol above their middle one, or the lower of two. Such a stray is left out, but wouldn't be noticed in a complex with a ligand, which nearly always has only one. In 189 reactions with no outer waters, ωB97M-V/def2-QZVPPD was 2.9 kJ/mol from the main method on average (4.2% of their free energies' mean size). In 189 reactions with no outer waters, ωB97M-V by Psi4 was 0.9 kJ/mol from the main method on average (1.3% of their free energies' mean size).", "runs": "The runs below include those on rival forms, whose warnings needn't apply to the forms that are used."}, "results": [{"model": "with 12 outer waters", "equation": "[Sb(OH)₃] + C₅H₈O₂ ⇌ [Sb(C₅H₇O₂)(OH)₂] + H₂O", "known_error": "We found too few measured constants of this sort to check it. As a rough guide, this is the check of our binding constants. Against 553 binding constants that were measured, or follow from measured constants, ωB97M-V's values with 12 outer waters were 2.5 powers of ten off on average (50% of their mean size), with a mean error of +1.8.", "scatter": "Independent searches of one solute's outer waters scatter by about 6 kJ/mol, which here is a standard deviation of about 1.4 in the value.", "log₁₀ K of exchange": {"ωB97M-V": -1.8, "PBE0-D3(BJ)": -1.1, "r²SCAN-D4": -0.2, "CCSD(T)": -3.6}, "agreement": "The 4 methods agree in sign, and span 3.4, or 189% of ωB97M-V's value. They share the structures and the model of the water, whose errors aren't in that spread."}, {"model": "with no outer waters", "equation": "[Sb(OH)₃] + C₅H₈O₂ ⇌ [Sb(C₅H₇O₂)(OH)₂] + H₂O", "known_error": "We found too few measured constants of this sort to check it. As a rough guide, this is the check of our binding constants. Against 553 binding constants that were measured, or follow from measured constants, ωB97M-V's values with no outer waters were 9.3 powers of ten off on average (185% of their mean size), with a mean error of +9.3.", "log₁₀ K of exchange": {"ωB97M-V": -3.4, "PBE0-D3(BJ)": -1.7, "r²SCAN-D4": -0.8, "LC-ωPBE-D3(BJ)": -4.7, "CCSD(T)": -5.2}, "agreement": "The 5 methods agree in sign, and span 4.4, or 129% of ωB97M-V's value. They share the structures and the model of the water, whose errors aren't in that spread.", "in_another_continuum": {"ωB97M-V in C-PCM": -1.5}}], "free_energy's_parts_kJ_per_mol": {"ωB97M-V energy in a vacuum": -60.2, "ωB97M-V SMD solvation": 56.7, "B3LYP-D4 nuclear motion, with spin and symmetry": 23.0, "total with no outer waters": 19.5, "ωB97M-V change to the model with outer waters": -9.1, "total with 12 outer waters": 10.4}, "species": [{"species": "[Sb(OH)₃]", "spin": "singlet", "coordination_number": 3, "shape": "trigonal pyramidal", "bonds_to_the_centre": [{"donor": "OH", "B3LYP-D4_lengths_Å": [2.009, 2.013, 2.023], "ωB97M-V_bond_orders": [0.71, 0.71, 0.69]}], "ωB97M-V_charges_e": {"Sb": 1.64, "OH, on average": -0.55}, "most_positive_proton": {"on": "O", "ωB97M-V_charge_e": 0.399, "B3LYP-D4_bond_length_Å": 0.972}, "ωB97M-V_levels_eV": {"highest filled": -9.893, "lowest empty": 0.822}, "ωB97M-V_dipole_D": 8.41, "ωB97M-V_SMD_solvation_energy_kJ_per_mol": -112.7, "CCSD_T1_diagnostic": 0.017, "B3LYP-D4_zero_point_energy_kJ_per_mol": 98.9, "B3LYP-D4_symmetric_stretch_of_the_bonds_to_the_centre_cm⁻¹": 568, "symmetry_number": 3, "searched": {"relaxations by the learned potential": 264, "constitutions ranked by DFT": 8, "forms that DFT began to relax": 7}, "other_forms": [{"form": "[Sb(OH)₃(H₂O)]", "spin": "singlet", "shape": "seesaw", "donors": {"OH": 3, "H₂O": 1}, "free_energy_above_it_with_no_outer_waters_kJ_per_mol": {"ωB97M-V": 10.8, "PBE0-D3(BJ)": 11.5, "r²SCAN-D4": 9.5, "LC-ωPBE-D3(BJ)": 12.9}}], "forms_compared_with_outer_waters": {"about": "Each is from its own search, and as DFT left it. Their free energies are by ωB97M-V and the learned potential's vibrations, and are unsure by about 10 kJ/mol. ", "forms": [{"form": "[Sb(OH)₃]", "spin": "singlet", "shape": "trigonal pyramidal", "donors": {"OH": 3}, "free_energy_kJ_per_mol": 0}, {"form": "[Sb(OH)₃(H₂O)]", "spin": "singlet", "shape": "seesaw", "donors": {"OH": 3, "H₂O": 1}, "free_energy_kJ_per_mol": 4}]}, "its_clusters_with_outer_waters": [{"hydrogen_bonds_given_to_the_outer_waters": 3, "hydrogen_bonds_taken_from_them": 4, "ωB97M-V_charge_on_them_e": -0.1, "B3LYP-D4_bonds_to_the_centre_Å": {"OH": [2.003, 2.014, 2.031]}, "ωB97M-V_chemical_potential_less_that_with_no_outer_waters_kJ_per_mol": 12.0}, {"hydrogen_bonds_given_to_the_outer_waters": 3, "hydrogen_bonds_taken_from_them": 4, "ωB97M-V_charge_on_them_e": -0.09, "B3LYP-D4_bonds_to_the_centre_Å": {"OH": [2.003, 2.004, 2.029]}, "ωB97M-V_chemical_potential_less_that_with_no_outer_waters_kJ_per_mol": 17.4}]}, {"species": "C₅H₈O₂", "spin": "singlet", "the_ligands'_movable_protons_are_on": {"C": 1}, "ωB97M-V_most_negative_donor's_charge_e": -0.54, "ωB97M-V_levels_eV": {"highest filled": -9.901, "lowest empty": 1.082}, "ωB97M-V_dipole_D": 7.4, "ωB97M-V_SMD_solvation_energy_kJ_per_mol": -44.2, "CCSD_T1_diagnostic": 0.0145, "B3LYP-D4_zero_point_energy_kJ_per_mol": 316.0, "symmetry_number": 1, "searched": {"relaxations by the learned potential": 352, "constitutions ranked by DFT": 4, "forms that DFT began to relax": 10}, "other_forms": [{"form": "C₅H₈O₂", "spin": "singlet", "the_ligands'_movable_protons_are_on": {"carbonyl O": 1}, "conformation": "closed by a hydrogen bond from an acidic OH to another of its oxygens", "free_energy_above_it_with_no_outer_waters_kJ_per_mol": {"ωB97M-V": 3.9, "PBE0-D3(BJ)": -8.3, "r²SCAN-D4": -13.5, "LC-ωPBE-D3(BJ)": 9.0}}], "forms_compared_with_outer_waters": {"about": "Each is from its own search, and as DFT left it. Their free energies are by ωB97M-V and the learned potential's vibrations, and are unsure by about 10 kJ/mol. ", "forms": [{"form": "C₅H₈O₂", "spin": "singlet", "the_ligands'_movable_protons_are_on": {"C": 1}, "free_energy_kJ_per_mol": 0}, {"form": "C₅H₈O₂", "spin": "singlet", "the_ligands'_movable_protons_are_on": {"carbonyl O": 1}, "conformation": "closed by a hydrogen bond from an acidic OH to another of its oxygens", "free_energy_kJ_per_mol": 12}]}, "its_clusters_with_outer_waters": [{"hydrogen_bonds_given_to_the_outer_waters": 0, "hydrogen_bonds_taken_from_them": 3, "ωB97M-V_charge_on_them_e": -0.15, "ωB97M-V_chemical_potential_less_that_with_no_outer_waters_kJ_per_mol": 18.3}, {"hydrogen_bonds_given_to_the_outer_waters": 0, "hydrogen_bonds_taken_from_them": 4, "ωB97M-V_charge_on_them_e": -0.21, "ωB97M-V_chemical_potential_less_that_with_no_outer_waters_kJ_per_mol": 12.7}, {"hydrogen_bonds_given_to_the_outer_waters": 0, "hydrogen_bonds_taken_from_them": 4, "ωB97M-V_charge_on_them_e": -0.19, "ωB97M-V_chemical_potential_less_that_with_no_outer_waters_kJ_per_mol": 14.8}]}, {"species": "[Sb(C₅H₇O₂)(OH)₂]", "spin": "singlet", "coordination_number": 4, "shape": "seesaw", "opposite_each_other": ["OH and carbonyl O of C₅H₇O₂"], "bonds_to_the_centre": [{"donor": "carbonyl O of C₅H₇O₂", "B3LYP-D4_lengths_Å": [2.11, 2.391], "ωB97M-V_bond_orders": [0.49, 0.26]}, {"donor": "OH", "B3LYP-D4_lengths_Å": [2.017, 2.045], "ωB97M-V_bond_orders": [0.7, 0.65]}], "ωB97M-V_charges_e": {"Sb": 1.62, "C₅H₇O₂": -0.5, "OH, on average": -0.56}, "most_positive_proton": {"on": "O", "ωB97M-V_charge_e": 0.395, "B3LYP-D4_bond_length_Å": 0.972}, "ωB97M-V_levels_eV": {"highest filled": -9.072, "lowest empty": 0.514}, "ωB97M-V_dipole_D": 7.11, "ωB97M-V_SMD_solvation_energy_kJ_per_mol": -69.5, "CCSD_T1_diagnostic": 0.0169, "B3LYP-D4_zero_point_energy_kJ_per_mol": 358.6, "symmetry_number": 0.5, "searched": {"relaxations by the learned potential": 220, "constitutions ranked by DFT": 21, "forms that DFT began to relax": 9}, "other_forms": [{"form": "[Sb(C₅H₇O₂)(OH)₂(H₂O)]", "spin": "singlet", "shape": "square pyramidal", "donors": {"carbonyl O of C₅H₇O₂": 2, "H₂O": 1, "OH": 2}, "free_energy_above_it_with_no_outer_waters_kJ_per_mol": {"ωB97M-V": 13.9, "PBE0-D3(BJ)": 14.7, "r²SCAN-D4": 13.2, "LC-ωPBE-D3(BJ)": 16.5}}, {"form": "[Sb(C₅H₈O₂)(OH)₃]", "spin": "singlet", "shape": "seesaw", "donors": {"carbonyl O of C₅H₈O₂": 1, "OH": 3}, "the_ligands'_movable_protons_are_on": {"carbonyl O": 1}, "free_energy_above_it_with_no_outer_waters_kJ_per_mol": {"ωB97M-V": 15.0, "PBE0-D3(BJ)": 12.9, "r²SCAN-D4": 11.6, "LC-ωPBE-D3(BJ)": 13.6}}], "B3LYP-D4_harmonic_wavenumbers_cm⁻¹": "49 57 72 111 129 132 151 169 188 220 225 248 257 286 403 423 484 539 554 571 662 678 802 822 877 950 960 1025 1030 1036 1036 1214 1278 1351 1360 1376 1416 1418 1432 1443 1542 1611 3034 3035 3109 3113 3159 3160 3223 3762 3769", "B3LYP-D4_atoms_Å": "Sb 0.000 0.000 0.000; C 1.933 3.409 2.071; C 1.491 1.979 1.953; O 1.001 1.686 0.779; C 1.627 1.112 3.029; C 1.321 -0.274 3.039; C 1.544 -1.064 4.300; O 0.862 -0.906 2.038; H 2.345 3.632 3.064; H 1.078 4.073 1.867; H 2.695 3.617 1.302; H 2.041 1.534 3.944; H 2.086 -1.993 4.063; H 0.561 -1.355 4.708; H 2.091 -0.495 5.062; O -1.625 0.268 1.163; O -0.828 1.335 -1.309; H -1.267 2.086 -0.876; H -1.536 -0.227 1.995", "forms_compared_with_outer_waters": {"about": "Each is from its own search, and as DFT left it. Their free energies are by ωB97M-V and the learned potential's vibrations, and are unsure by about 10 kJ/mol. ", "forms": [{"form": "[Sb(C₅H₇O₂)(OH)₂]", "spin": "singlet", "shape": "seesaw", "donors": {"carbonyl O of C₅H₇O₂": 2, "OH": 2}, "free_energy_kJ_per_mol": 0}, {"form": "[Sb(C₅H₇O₂)(OH)₂(H₂O)]", "spin": "singlet", "shape": "square pyramidal", "donors": {"carbonyl O of C₅H₇O₂": 2, "H₂O": 1, "OH": 2}, "free_energy_kJ_per_mol": 0}]}, "its_clusters_with_outer_waters": [{"hydrogen_bonds_given_to_the_outer_waters": 2, "hydrogen_bonds_taken_from_them": 5, "ωB97M-V_charge_on_them_e": -0.2, "B3LYP-D4_bonds_to_the_centre_Å": {"carbonyl O of C₅H₇O₂": [2.104, 2.396], "OH": [2.022, 2.045]}, "ωB97M-V_chemical_potential_less_that_with_no_outer_waters_kJ_per_mol": 11.8}], "the_first_cluster's_B3LYP-D4_atoms_Å": "Sb 0.000 0.000 0.000; C 0.300 3.976 1.855; C 0.467 2.486 1.841; O 0.378 1.965 0.649; C 0.703 1.791 3.024; C 0.993 0.409 3.133; C 1.305 -0.181 4.479; O 1.016 -0.381 2.136; H 0.405 4.393 2.864; H -0.692 4.231 1.449; H 1.051 4.431 1.188; H 0.730 2.380 3.939; H 2.238 -0.761 4.417; H 0.501 -0.887 4.746; H 1.389 0.582 5.262; O -1.728 -0.058 1.048; O -1.001 0.935 -1.519; H -1.558 1.719 -1.271; H -1.682 -0.556 1.905; O -3.027 -0.503 -2.657; H -2.255 -0.045 -2.234; H -3.658 0.239 -2.806; O -6.993 2.616 -3.412; H -7.113 3.578 -3.460; H -7.352 2.285 -4.251; O -3.232 -1.952 -0.299; H -3.299 -1.537 -1.190; H -2.803 -1.242 0.234; O -4.336 1.909 -2.982; H -5.265 2.172 -3.174; H -3.780 2.283 -3.709; O -2.698 3.033 -1.018; H -3.405 2.684 -1.607; H -2.964 2.801 -0.098; O -1.659 -1.109 -4.950; H -2.254 -0.951 -4.174; H -2.227 -1.006 -5.729; O -3.078 2.216 1.586; H -3.976 1.948 1.830; H -2.591 1.366 1.418; O -1.882 -1.547 3.351; H -1.209 -2.218 3.074; H -2.734 -2.005 3.299; O -0.387 1.284 -4.162; H -0.727 0.444 -4.542; H -0.527 1.172 -3.188; O -2.514 2.900 -4.790; H -2.700 2.766 -5.731; H -1.718 2.337 -4.601; O 0.175 -3.041 2.331; H -0.183 -3.192 1.423; H 0.642 -2.179 2.275; O -0.935 -3.473 -0.192; H -1.774 -2.953 -0.281; H -0.344 -3.102 -0.865"}], "run_times": ["a search by a learned potential (OrbMol-v2, with a cheap continuum), with single points by B3LYP-D4 in C-PCM water in PySCF, 3 runs (3 to 15 atoms): 18 to 187 s each on 8 vCPUs (AMD EPYC).", "relaxation of the likeliest forms by B3LYP-D4 in C-PCM water, in PySCF, 5 runs (3 to 15 atoms): 17 to 230 s each on 4 vCPUs (AMD EPYC, Intel Xeon).", "a search by a learned potential (OrbMol-v2, with a cheap continuum), with single points and forces by B3LYP-D4 in C-PCM water in PySCF, 2 runs (13 to 15 atoms): 109 to 188 s each on 8 vCPUs (AMD EPYC).", "vibrations by B3LYP-D4 in C-PCM water, in PySCF, 5 runs (3 to 15 atoms): 5 to 261 s each on 4 vCPUs (AMD EPYC).", "def2-TZVPD single points in PySCF, in four functionals in SMD water, and in ωB97M-V also in C-PCM and a vacuum, 15 runs (3 to 22 atoms): 11 to 848 s each on 4 vCPUs (AMD EPYC, Intel Xeon).", "a search for forms with more bound waters by a learned potential (OrbMol-v2, with a cheap continuum), with single points by B3LYP-D4 in C-PCM water in PySCF (13 atoms): 38 s on 8 vCPUs (AMD EPYC).", "a search of outer waters by a learned potential (OrbMol-v2, with a cheap continuum), 12 runs (43 to 58 atoms): 504 to 1,375 s each on 32 vCPUs (AMD EPYC, Intel Xeon).", "relaxation with outer waters by B3LYP-D4 in C-PCM water, in PySCF, 12 runs (43 to 58 atoms): 337 to 941 s each on 16 vCPUs (AMD EPYC, Intel Xeon).", "def2-TZVPD single points in PySCF, in three functionals in SMD water, 10 runs (43 to 51 atoms): 534 to 1,253 s each on 16 vCPUs (AMD EPYC, Intel Xeon).", "vibrations with outer waters by B3LYP-D4 in C-PCM water, in PySCF, 10 runs (43 to 55 atoms): 1,155 to 2,714 s each on 32 vCPUs (AMD EPYC, Intel Xeon).", "a search by a learned potential (OrbMol-v2, with a cheap continuum), with single points and forces by B3LYP-D4 in C-PCM water in PySCF (25 atoms): 502 s on 16 vCPUs (AMD EPYC).", "relaxation of the likeliest forms by B3LYP-D4 in C-PCM water, in PySCF (22 atoms): 644 s on 8 vCPUs (Intel Xeon).", "vibrations by B3LYP-D4 in C-PCM water, in PySCF, 3 runs (19 to 22 atoms): 245 to 464 s each on 16 vCPUs (AMD EPYC, Intel Xeon).", "def2-TZVPD single points in PySCF, in three functionals in SMD water, 2 runs (55 to 58 atoms): 627 to 1,098 s each on 32 vCPUs (AMD EPYC)."]}